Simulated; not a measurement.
{"formula": "MnNi2Pd9", "space_group": "P4/mmm", "property": "relaxed structure and formation energy", "method": {"name": "r²SCAN", "program": "dft", "known_error": "On magnetic metals in our tests, it missed measured formation enthalpies by 0.08 eV per atom and volumes by 2% on average. Its competing phases and elements may have used any of our builds. Put on one zero, their energies agreed within 0.13 meV per atom in nine of ten, but about one magnetic run in fifty ended in another state."}, "notes": ["A learned potential took the relaxation's first steps, and DFT finished it. No distortion of lower symmetry was looked for, except any that an order of spins or orbitals brings, so the crystal may be unstable against one.", "The hull is built from a list of measured and predicted phases of these elements, in the same method. Most of those were relaxed by a learned potential and then loosely by DFT, which in a few left the potential's cell as it was.", "In our tests the cohesive energies of 22 transition metals missed by 0.4 eV per atom on average, and a compound carries its elements' errors in proportion.", "The states at the Fermi level are averaged over about 0.1 eV.", "A label such as Pd1 counts that element's sites, in the structure's order.", "The formation energy is relative to antiferromagnetic δ-Mn (lower in r²SCAN than its usual form), ferromagnetic fcc Ni and fcc Pd (ferromagnetic in r²SCAN, unlike the real metal; the moments lower that metal by about 10 meV per Pd atom).", "Our list of phases has no other structure of this formula, so none was compared.", "r²SCAN can give a metal moments that are too large, or that the real one lacks, and can choose the wrong order."], "structure": {"cell": {"a": 3.845, "c": 11.587}, "sites": [["Mn", "1a", 0, 0, 0], ["Ni", "2g", 0, 0, 0.3382], ["Pd", "1c", 0.5, 0.5, 0], ["Pd", "2e", 0, 0.5, 0.5], ["Pd", "2h", 0.5, 0.5, 0.3354], ["Pd", "4i", 0, 0.5, 0.1711]], "relaxed_in": "r²SCAN", "before_relaxation": {"source": "a calculated one from the Alexandria database", "space_group": "P4/mmm", "cell": {"a": 3.883, "c": 11.686}, "sites": [["Mn", "1a", 0, 0, 0], ["Ni", "2g", 0, 0, 0.3378], ["Pd", "1c", 0.5, 0.5, 0], ["Pd", "2e", 0, 0.5, 0.5], ["Pd", "2h", 0.5, 0.5, 0.3346], ["Pd", "4i", 0, 0.5, 0.1698]]}}, "values": {"formation_energy_eV_per_atom": -0.101, "energy_above_hull_meV_per_atom": 39, "cohesive_energy_eV_per_atom": 4.22, "band_gap_eV": 0.0, "states_at_fermi_level_per_eV_per_atom": 1.07, "unenhanced_sommerfeld_coefficient_mJ_per_K2_per_mol_of_atoms": 2.51, "density_g_per_cm3": 10.95, "volume_Å3_per_atom": 14.28, "magnetic_order": "ferromagnetic", "kind_of_order_is_decided_in_this_method": true, "net_moment_μB_per_formula_unit": 9.36, "dimensions_of_bonding": 3, "is_polar": false, "nearest_neighbours_Å": {"Ni–Pd": 2.69, "Pd–Pd": 2.71, "Mn–Pd": 2.72}, "neighbours": {"Mn": "12 Pd (4 at 2.72 and 8 at 2.76 Å) [cuboctahedron]", "Ni": "12 Pd (4 at 2.69, 4 at 2.72 and 4 at 2.73 Å) [cuboctahedron]", "Pd1": "4 Mn at 2.72 Å and 8 Pd at 2.76 Å [cuboctahedron]", "Pd2": "4 Ni at 2.69 Å and 8 Pd (4 at 2.71 and 4 at 2.72 Å) [cuboctahedron]", "Pd3": "8 Pd at 2.71 Å and 4 Ni at 2.72 Å [cuboctahedron]", "Pd4": "8 Pd (2 at 2.71, 4 at 2.72 and 2 at 2.76 Å), 2 Ni at 2.73 Å and 2 Mn at 2.76 Å [cuboctahedron]"}, "shortest_distances_of_other_pairs_Å": {"Ni–Ni": 3.75, "Mn–Mn": 3.85, "Mn–Ni": 3.92}, "lowest_mixture_of_other_formulas": [{"formula": "MnPd5", "space_group": "Cmmm", "share_of_atoms": 0.5, "formation_energy_eV_per_atom": -0.261, "structure_is_by_analogy": true}, {"formula": "NiPd3", "space_group": "P4/mmm", "share_of_atoms": 0.444, "formation_energy_eV_per_atom": -0.023, "structure_is_by_analogy": true}, {"formula": "Ni", "share_of_atoms": 0.056}], "energy_above_that_mixture_meV_per_atom": 39}, "run_times": {"relaxation_and_ground_state": ["The learned potential PET-OMat, first guess at the structure, which DFT may not use (12 atoms): 10 s on 4 vCPUs (Intel Xeon).", "r²SCAN single point, 3 runs (12 atoms, spin-polarised): from 32 s (50 k-points) to 94 s (256 k-points, light settings) on 4 vCPUs (Intel Xeon), summing to 3.6 min.", "r²SCAN single point, 7 runs (spin-polarised): from 23 s (24 atoms, 128 k-points, light settings) to 4.1 min (48 atoms, 162 k-points) on 16 vCPUs (AMD EPYC), summing to 10 min.", "r²SCAN relaxation, 4 runs (spin-polarised): from 83 s (12 atoms, 256 k-points, 5 steps) to 16 min (48 atoms, 98 k-points, 5 steps) on 16 vCPUs (AMD EPYC), summing to 24 min.", "r²SCAN single point, 2 runs (spin-polarised): 12 s (12 atoms, 486 k-points) and 27 s (24 atoms, 128 k-points, light settings) on 16 vCPUs (AMD EPYC).", "r²SCAN single point (12 atoms, 392 k-points, spin-polarised, light settings): 45 s on 4 vCPUs (Intel Xeon).", "r²SCAN single point with band energies (12 atoms, 486 k-points, bands at 126 k-points, spin-polarised): 33 s on 16 vCPUs (Intel Xeon).", "Together these used 9.8 vCPU-hours."]}}